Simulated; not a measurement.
{"subject": "InP with Ca on 3.12% of the In sites (6.1×10²⁰ cm⁻³)", "series": ["Dopants on 3.12% of the In sites of InP (6.1×10²⁰ cm⁻³)", "Ca on In in InP"], "host": {"name": "InP", "space_group": "F-43m", "conventional_vectors_ang": {"a": [5.886, 0.0, 0.0], "b": [0.0, 5.886, 0.0], "c": [0.0, 0.0, 5.886]}, "about": "Its lattice was relaxed beforehand in our DFT code, with r²SCAN+rVV10.", "conduction_edge_at": "Γ", "valence_edge_at": "Γ"}, "cell": {"about": "One neutral dopant in a periodic cell with the undoped lattice, so the dopants form an ordered array, all of them substitutional, with no pairs, clusters or compensating defects. It doesn't show whether so much can be dissolved, or how much of it would be active in a real sample. In particular, one neutral dopant can't form a negative DX centre by taking another's electron.", "formula": "In31P32Ca", "nearest_dopants_apart_ang": 11.8, "vectors_ang": [[11.771, 0.0, 0.0], [0.0, 11.771, 0.0], [0.0, 0.0, 11.771]]}, "structure": {"method": "r²SCAN in VASP 6.6.1 (our patched build), on a k-mesh of 3×3×3, through Γ, with our own optimiser. PBEsol first relaxed 6 starts with no symmetry in a cell of 64 atoms: the dopant on its site, with its neighbours moved out or in, with a bond broken in either of two ways, and shaken. r²SCAN then relaxed the lowest few there, each with the symmetry that it nearly had, and the best once more with no symmetry and a bond stretched. A form with less symmetry is taken only if it's lower by about 0.03 eV. In r²SCAN, a dopant whose valence differs from the replaced atom's began with a moment, and unless one is given lost it, or was lower without it. A hybrid's own relaxation, which wasn't run, might trap a carrier that this leaves free.", "site": "In site, beside 4 P", "point_group": "-43m", "keeps_the_site's_symmetry": true, "dopant's_move_ang": 0.0, "bonds_ang": ["P 2.718", "P 2.718", "P 2.718", "P 2.718"], "the_replaced_atom's_bonds_ang": ["P 2.549", "P 2.549", "P 2.549", "P 2.549"], "atoms_near_the_dopant_ang": ["Ca 0.000 0.000 0.000", "P 1.569 1.569 1.569", "P 1.569 -1.569 -1.569", "P -1.569 1.569 -1.569", "P -1.569 -1.569 1.569", "In 0.021 2.963 2.963", "In -0.021 2.963 -2.963", "In -0.021 -2.963 2.963", "In 0.021 -2.963 -2.963", "In 2.963 0.021 2.963", "In 2.963 -0.021 -2.963", "In 2.963 2.963 0.021", "In 2.963 -2.963 -0.021", "In -2.963 -0.021 2.963", "In -2.963 0.021 -2.963", "In -2.963 2.963 -0.021", "In -2.963 -2.963 0.021"]}, "lattice_strain": {"method": "r²SCAN in VASP 6.6.1 (our patched build): the doped cell's stress, less the undoped cell's and corrected for the plane waves' cutoff and the forces left on its atoms, over the host's stiffness. This is the strain that would free the cell, to first order, averaged over the dopant's orientations. It includes the free carriers' own effect. The bands below are at the undoped lattice, and the gap's further change is the undoped host's under this strain, in r²SCAN.", "known_error": "Against measured lattices, for 17 dopants in Si, Ge, diamond, GaAs, GaSb and two oxides, the median error in the strain over the dopants' density was 0.25 Å³, or 9%, with every sign right, which passed our check. In those oxides, Nb's in SrTiO₃ was 1% too large, and Sn's in In₂O₃ 37% too small. It has no layered host.", "mean_linear_strain_percent": 0.255, "linear_strain_over_the_dopants'_density_ang3": 4.16, "gap's_further_change_eV": -0.045}, "bands": {"method": "Each method is a self-consistent run in VASP 6.6.1 (our patched build) on the structure above, with a Gaussian smearing of 0.08 eV and no spin–orbit coupling. Our own script unfolds its orbitals by projecting them on the host's Bloch states. A doped cell's band edge is where most of the weight of the host's edge state has gone, so the dopant's own states may lie in the gap beyond it. Where the dopant splits degenerate states, an edge or valley is the mean of those that fold onto one k-point of the cell. Changes are from the same cell with no dopant, and an edge's own shift is against the mean potential at the cores of the host's atoms beyond the dopant's neighbours. A share on an atom is that of the weight within all the atoms' spheres. Carriers count as free where over half of their orbital (or 35%, if that gives a whole number of them) lies on the host's few states nearest the edge, or nearly all on its nearest dozen, and the edge itself holds some. Two filled orbitals that share one such state evenly count as one. The plane waves reach 330 eV, with the PAW files Ca_sv, In_d_GW and P_GW. The undoped host's Fermi surface for that many carriers comes from fine k-meshes of its primitive cell, in the same method, at 0 K, and gives the rigid bands' values. The unfolded band's shift and slope at 4 pairs of k-points then give the values with the dopant, and those with the same carriers in a uniform background in its place. Those points lie away from the array's Bragg planes, on HSE06's surface for the nearest of 0.5, 1, 2 or 3 carriers in the cell. An ordered array also slows an orbital just by mixing in the host's states that it folds nearby, as a random alloy wouldn't. So the slope is divided by that which the same mixture of up to 14 of the nearest would have in the rigid bands. The Fermi level and the edges keep the array's repulsion between those states, except among nearly level ones, whose mean is taken. The optical mass is ne²/ε₀ωp², with ωp unscreened, so a measured plasma edge lies lower by about √ε∞. It has no enhancement by phonons. None of these functionals has the carriers' dynamical screening, which narrows a real doped crystal's gap, and only the hybrid has part of their exchange. The absorption edge is the lowest vertical transition that the carriers don't block, whether or not it's allowed, with no excitons or band tails. The band that holds no carriers is taken to shift as its edge does. The array folds host states near the valence edge onto each other, and the dopant's self-consistent potential mixes them. The scattering potential is the root-mean-square matrix element between those that first become nearly level, about 0.23 eV from the edge and 0.53 Å⁻¹ apart, times the cell's volume. Where a second band is nearly level at the same wavevector, the mean includes the element with it too, which may be zero by symmetry. In the Born approximation the rate of scattering between them goes as its square. It isn't a mobility, and says nothing of scattering between other states. It's left out where the dopant mixes them strongly with further levels.", "known_error": "The masses missed our check against measured plasma energies: for 10 pairs of host and dopant, HSE06's median error was 32%, and the meta-GGAs' 19 to 34%. In HSE06, Mo in In₂O₃ got no mass, and counts as a miss. P in Ge was within 1%, Sn in In₂O₃ about 10% too light, C in GaAs 45% too heavy, and Nb in SrTiO₃ 65% too light. Two labs' masses for Al in ZnO themselves differ by a factor of 1.8. The rise of the absorption edge, or of the Fermi level over the valence edge, missed our check: for 10 donors in oxides and GaN, HSE06's was always above the measured one, by a median of 0.24 eV, or 82%, and the meta-GGAs' by 0.23 to 0.29 eV. It had the right order in 39 of the 41 pairs of one lab's samples that differ by over 0.05 eV. The gap's narrowing by carriers missed our check: for Si in β-Ga₂O₃ and Zn in GaAs, HSE06 gave only about 12% of that inferred from measurements, and the meta-GGAs about 5%. In our tests on F in ZnO and Al in Si, a cutoff of 620 eV with finer grids moved the meta-GGAs' change of gap, Fermi level and mass by at most 1%. For Al in 54 atoms of Si, a finer k-mesh moved HSE06's by 3%, 1% and under 1%. The array's shape matters. For 147 dopants in two shapes of cell, scaled to one concentration, r²SCAN's change of gap differed by a median of 0.012 eV (28% of it), and for one in ten by over 0.04 eV, or more than its own size. Between two shapes of cell, for 120 donors and acceptors in r²SCAN, the dopant's effect on the Fermi level differed by a median of 0.006 eV (2% of its depth), and for one in ten by over 0.04 eV (9%). Its effect on the mass differed by under 4% of the mass for nine in ten. ", "HSE06, a screened hybrid": {"k_mesh": "2×2×2, shifted off Γ", "spin": "It was run without spin.", "outcome": "Each dopant gives 1 free hole to the host's valence band, or 6.1×10²⁰ cm⁻³.", "undoped_gap_eV": 1.393, "gap_change_eV": 0.046, "conduction_edge": {"shift_eV": 0.086, "weight_kept_percent": 94, "on_the_dopant_percent": 0.1}, "valence_edge": {"shift_eV": 0.041, "weight_kept_percent": 97, "on_the_dopant_percent": 1.4}, "free_holes": {"with_the_dopant": {"fermi_level_below_the_valence_edge_eV": 0.16, "fermi_level_below_the_conduction_edge_eV": 1.599, "absorption_edge's_rise_eV": 0.35, "optical_mass_in_electron_masses": 0.564, "unscreened_plasma_energy_eV": 1.22}, "undoped_in_a_uniform_background": {"gap_change_eV": -0.007, "fermi_level_below_the_valence_edge_eV": 0.185, "absorption_edge's_rise_eV": 0.322, "optical_mass_in_electron_masses": 0.486, "unscreened_plasma_energy_eV": 1.32}, "undoped_with_rigid_bands": {"fermi_level_below_the_valence_edge_eV": 0.182, "absorption_edge's_rise_eV": 0.327, "optical_mass_in_electron_masses": 0.487, "unscreened_plasma_energy_eV": 1.32, "states_at_the_fermi_level_per_eV_cm3": 5.1e+21}}, "band_at_the_fermi_surface": {"slope_over_the_undoped_band's": 0.86, "at_each_pair_of_k_points": [0.88, 0.86, 0.86, 0.86], "with_only_the_seven_nearest_put_down_to_the_array": 0.85, "with_the_array's_own_slowing": 0.83, "weight_kept_percent": 90, "on_the_dopant_percent": 1.9, "mostly_in_its_shell": "d", "on_the_replaced_atom_when_undoped_percent": 0.8}, "scattering_potential_for_holes_eV_ang3": 43.0}, "r²SCAN, a meta-GGA": {"k_mesh": "6×6×6, shifted off Γ", "spin": "It was started with a moment, and lost it.", "outcome": "Each dopant gives 1 free hole to the host's valence band, or 6.1×10²⁰ cm⁻³.", "gap_change_eV": 0.059, "conduction_edge": {"shift_eV": 0.084, "weight_kept_percent": 94, "on_the_dopant_percent": 0.1}, "valence_edge": {"shift_eV": 0.025, "weight_kept_percent": 96, "on_the_dopant_percent": 1.7}, "free_holes": {"with_the_dopant": {"fermi_level_below_the_valence_edge_eV": 0.146, "fermi_level_below_the_conduction_edge_eV": 1.28, "absorption_edge's_rise_eV": 0.345, "optical_mass_in_electron_masses": 0.607, "unscreened_plasma_energy_eV": 1.18}, "undoped_in_a_uniform_background": {"gap_change_eV": 0.012, "fermi_level_below_the_valence_edge_eV": 0.175, "absorption_edge's_rise_eV": 0.328, "optical_mass_in_electron_masses": 0.505, "unscreened_plasma_energy_eV": 1.29}, "undoped_with_rigid_bands": {"fermi_level_below_the_valence_edge_eV": 0.175, "absorption_edge's_rise_eV": 0.316, "optical_mass_in_electron_masses": 0.502, "unscreened_plasma_energy_eV": 1.3, "states_at_the_fermi_level_per_eV_cm3": 5.3e+21}, "rigid_bands'_change_with_spin_orbit_coupling": {"fermi_level's_depth_eV": 0.028, "optical_mass_percent": 8}}, "band_at_the_fermi_surface": {"slope_over_the_undoped_band's": 0.83, "at_each_pair_of_k_points": [0.85, 0.82, 0.82, 0.82], "with_only_the_seven_nearest_put_down_to_the_array": 0.81, "with_the_array's_own_slowing": 0.78, "weight_kept_percent": 86, "on_the_dopant_percent": 2.3, "mostly_in_its_shell": "d", "on_the_replaced_atom_when_undoped_percent": 0.8}, "scattering_potential_for_holes_eV_ang3": 48.0}, "TASK, a meta-GGA made for band gaps": {"k_mesh": "6×6×6, shifted off Γ", "spin": "It was started with a moment, and lost it.", "outcome": "Each dopant gives 1 free hole to the host's valence band, or 6.1×10²⁰ cm⁻³.", "gap_change_eV": 0.048, "conduction_edge": {"shift_eV": 0.077, "weight_kept_percent": 92, "on_the_dopant_percent": 0.0}, "valence_edge": {"shift_eV": 0.029, "weight_kept_percent": 96, "on_the_dopant_percent": 1.6}, "free_holes": {"with_the_dopant": {"fermi_level_below_the_valence_edge_eV": 0.152, "fermi_level_below_the_conduction_edge_eV": 2.014, "absorption_edge's_rise_eV": 0.332, "optical_mass_in_electron_masses": 0.593, "unscreened_plasma_energy_eV": 1.19}, "undoped_in_a_uniform_background": {"gap_change_eV": 0.015, "fermi_level_below_the_valence_edge_eV": 0.182, "absorption_edge's_rise_eV": 0.328, "optical_mass_in_electron_masses": 0.491, "unscreened_plasma_energy_eV": 1.31}, "undoped_with_rigid_bands": {"fermi_level_below_the_valence_edge_eV": 0.183, "absorption_edge's_rise_eV": 0.315, "optical_mass_in_electron_masses": 0.489, "unscreened_plasma_energy_eV": 1.32, "states_at_the_fermi_level_per_eV_cm3": 5.1e+21}}, "band_at_the_fermi_surface": {"slope_over_the_undoped_band's": 0.82, "at_each_pair_of_k_points": [0.84, 0.82, 0.82, 0.82], "with_only_the_seven_nearest_put_down_to_the_array": 0.8, "with_the_array's_own_slowing": 0.78, "weight_kept_percent": 86, "on_the_dopant_percent": 2.2, "mostly_in_its_shell": "d", "on_the_replaced_atom_when_undoped_percent": 0.8}, "scattering_potential_for_holes_eV_ang3": 51.0}, "LAK, a meta-GGA made for gaps and bonding": {"k_mesh": "6×6×6, shifted off Γ", "spin": "It was started with a moment, and lost it.", "outcome": "Each dopant gives 1 free hole to the host's valence band, or 6.1×10²⁰ cm⁻³.", "gap_change_eV": 0.048, "conduction_edge": {"shift_eV": 0.077, "weight_kept_percent": 94, "on_the_dopant_percent": 0.1}, "valence_edge": {"shift_eV": 0.029, "weight_kept_percent": 96, "on_the_dopant_percent": 1.7}, "free_holes": {"with_the_dopant": {"fermi_level_below_the_valence_edge_eV": 0.136, "fermi_level_below_the_conduction_edge_eV": 1.783, "absorption_edge's_rise_eV": 0.311, "optical_mass_in_electron_masses": 0.659, "unscreened_plasma_energy_eV": 1.13}, "undoped_in_a_uniform_background": {"gap_change_eV": 0.009, "fermi_level_below_the_valence_edge_eV": 0.165, "absorption_edge's_rise_eV": 0.301, "optical_mass_in_electron_masses": 0.544, "unscreened_plasma_energy_eV": 1.25}, "undoped_with_rigid_bands": {"fermi_level_below_the_valence_edge_eV": 0.166, "absorption_edge's_rise_eV": 0.292, "optical_mass_in_electron_masses": 0.541, "unscreened_plasma_energy_eV": 1.25, "states_at_the_fermi_level_per_eV_cm3": 5.7e+21}}, "band_at_the_fermi_surface": {"slope_over_the_undoped_band's": 0.82, "at_each_pair_of_k_points": [0.84, 0.82, 0.82, 0.82], "with_only_the_seven_nearest_put_down_to_the_array": 0.8, "with_the_array's_own_slowing": 0.77, "weight_kept_percent": 85, "on_the_dopant_percent": 2.3, "mostly_in_its_shell": "d", "on_the_replaced_atom_when_undoped_percent": 0.8}, "scattering_potential_for_holes_eV_ang3": 49.0}, "agreement": "The methods agree on the number of free carriers. At the undoped lattice the gap widens in HSE06, r²SCAN, TASK and LAK. Against the rigid bands', the optical mass rises in HSE06, r²SCAN, TASK and LAK."}, "run_times": ["PBEsol relaxation of a doped cell in VASP, 6 runs (64 atoms): 147 to 548 s each on 8 vCPUs (AMD EPYC, Intel Xeon).", "r²SCAN relaxation of a doped cell in VASP, 3 runs (64 atoms): 362 to 3,283 s each on 32 vCPUs (AMD EPYC, Intel Xeon).", "r²SCAN bands of the doped cell in VASP, 2 runs (64 atoms): 1,017 to 1,834 s each on 32 vCPUs (AMD EPYC, Intel Xeon).", "r²SCAN stress of the doped cell in VASP (64 atoms): 2,192 s on 32 vCPUs (AMD EPYC).", "r²SCAN stress of the undoped cell in VASP (64 atoms): 1,333 s on 32 vCPUs (AMD EPYC).", "r²SCAN bands of the undoped cell in VASP (64 atoms): 1,182 s on 32 vCPUs (AMD EPYC).", "r²SCAN bands of the undoped cell with carriers in a uniform background in VASP (64 atoms): 959 s on 32 vCPUs (AMD EPYC).", "TASK bands of the doped cell in VASP (64 atoms): 2,096 s on 32 vCPUs (AMD EPYC).", "TASK bands of the undoped cell in VASP (64 atoms): 981 s on 32 vCPUs (AMD EPYC).", "TASK bands of the undoped cell with carriers in a uniform background in VASP (64 atoms): 972 s on 32 vCPUs (AMD EPYC).", "LAK bands of the doped cell in VASP (64 atoms): 2,375 s on 32 vCPUs (AMD EPYC).", "LAK bands of the undoped cell in VASP (64 atoms): 1,336 s on 32 vCPUs (AMD EPYC).", "LAK bands of the undoped cell with carriers in a uniform background in VASP (64 atoms): 1,488 s on 32 vCPUs (AMD EPYC).", "HSE06 bands of the doped cell in VASP (64 atoms): 6,693 s on 32 vCPUs (AMD EPYC).", "HSE06 bands of the undoped cell in VASP (64 atoms): 5,515 s on 32 vCPUs (Intel Xeon).", "HSE06 bands of the undoped cell with carriers in a uniform background in VASP (64 atoms): 8,140 s on 32 vCPUs (AMD EPYC)."]}